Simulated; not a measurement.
{"formula": "Y3IrPt2Sn3", "space_group": "P-62m", "property": "relaxed structure and formation energy", "method": {"name": "r²SCAN", "program": "our DFT code", "known_error": "On alloys and other crystals with few anions or none in our tests, it missed measured formation enthalpies by 0.05 eV per atom and volumes by 1.5% on average. Its competing phases and elements may have used any of our builds. Put on one zero, their energies agreed within 0.13 meV per atom in nine of ten, but about one magnetic run in fifty ended in another state."}, "notes": ["A learned potential took the relaxation's first steps, and DFT finished it. No distortion of lower symmetry was looked for, except any that an order of spins or orbitals brings, so the crystal may be unstable against one.", "The values with spin–orbit coupling rest on a further run, with no atom moved. All the others leave it out. In our tests on six compounds, our DFT code and VASP differed by 0.01 eV per atom on average in the coupling's effect on the formation energy.", "The hull is built from a list of measured and predicted phases of these elements, in the same method. Most of those were relaxed by a learned potential and then loosely by DFT, which in a few left the potential's cell as it was.", "In our tests the cohesive energies of 22 transition metals missed by 0.4 eV per atom on average, and a compound carries its elements' errors in proportion.", "The states at the Fermi level are averaged over about 0.1 eV.", "The formation energy is relative to hcp Y (ferromagnetic in r²SCAN, unlike the real metal; the moments lower that metal by about 40 meV per Y atom), fcc Ir, fcc Pt and grey Sn.", "Our list of phases has no other structure of this formula, so none was compared.", "r²SCAN puts grey tin, the reference for Sn, about 0.1 eV per atom too far below white tin, the metal (against the real difference in Mehl et al., arXiv:2010.07168). So a metal's formation energy can be about 0.1 eV too high for each Sn atom, as our fit to measured intermetallics also finds, with a wide scatter. That changes its energy above the hull only where elemental Sn is a competing phase."], "values": {"formation_energy_eV_per_atom": -1.129, "energy_above_hull_meV_per_atom": 0, "cohesive_energy_eV_per_atom": 5.64, "band_gap_eV": 0.0, "states_at_fermi_level_per_eV_per_atom": 0.39, "unenhanced_sommerfeld_coefficient_mJ_per_K2_per_mol_of_atoms": 0.92, "density_g_per_cm3": 10.36, "volume_Å3_per_atom": 21.46, "magnetic_order": "none", "formation_energy_with_spin_orbit_eV_per_atom": -1.115, "band_gap_with_spin_orbit_eV": 0.0, "states_at_fermi_level_with_spin_orbit_per_eV_per_atom": 0.42, "dimensions_of_bonding": 3, "is_polar": false, "nearest_neighbours_Å": {"Ir–Sn": 2.76, "Pt–Sn": 2.83, "Y–Ir": 3.02}, "neighbours": {"Y": "1 Ir at 3.02 Å, 4 Pt at 3.03 Å and 6 Sn (2 at 3.24 and 4 at 3.32 Å)", "Ir": "6 Sn at 2.76 Å and 3 Y at 3.02 Å", "Pt": "3 Sn at 2.83 Å and 6 Y at 3.03 Å", "Sn": "2 Ir at 2.76 Å, 2 Pt at 2.83 Å, 6 Y (2 at 3.24 and 4 at 3.32 Å) and 2 Sn at 3.29 Å"}, "shortest_distances_of_other_pairs_Å": {"Y–Y": 3.93}, "lowest_mixture_of_other_formulas": [{"formula": "YPtSn", "space_group": "P-62m", "share_of_atoms": 0.667, "formation_energy_eV_per_atom": -1.183, "structure_is_by_analogy": true}, {"formula": "YIrSn", "space_group": "P-62m", "share_of_atoms": 0.333, "formation_energy_eV_per_atom": -0.91, "structure_is_by_analogy": true}], "energy_above_that_mixture_meV_per_atom": -37}, "structure": {"cell": {"a": 7.458, "c": 4.01}, "sites": [["Y", "3f", 0.4048, 0, 0], ["Ir", "1a", 0, 0, 0], ["Pt", "2d", "1/3", "2/3", 0.5], ["Sn", "3g", 0.7453, 0, 0.5]], "relaxed_in": "r²SCAN", "before_relaxation": {"source": "a calculated one from the Open Quantum Materials Database", "space_group": "P-62m", "cell": {"a": 7.516, "c": 4.005}, "sites": [["Y", "3f", 0.4046, 0, 0], ["Ir", "1a", 0, 0, 0], ["Pt", "2d", "1/3", "2/3", 0.5], ["Sn", "3g", 0.7441, 0, 0.5]]}}, "notes_on_the_results": {"notes": ["The relaxed crystal is itself among the listed phases, one from OQMD.", "No lower state came from starting with parallel spins."]}, "run_times": {"relaxation_and_ground_state": ["The learned potential PET-MAD, first guess at the structure, which DFT may not use (9 atoms): 11 s on 4 vCPUs (Intel Xeon).", "Our DFT code, r²SCAN single point, 5 runs (9 atoms): from 11 s (225 k-points, light settings) to 23 s (637 k-points) on 4 vCPUs (AMD EPYC), summing to 89 s.", "Our DFT code, r²SCAN relaxation (9 atoms, 225 k-points, 11 steps): 43 s on 4 vCPUs (AMD EPYC).", "Our DFT code, r²SCAN relaxation (9 atoms, 637 k-points, 6 steps): 18 s on 16 vCPUs (AMD EPYC).", "Our DFT code, r²SCAN single point with band energies (9 atoms, 270 k-points, bands at 120 k-points): 13 s on 16 vCPUs (AMD EPYC).", "Our DFT code, r²SCAN single point with density of states (9 atoms, 112 k-points, 896-point k-mesh for the density of states): 23 s on 4 vCPUs (AMD EPYC).", "Our DFT code, r²SCAN+SOC single point with density of states (9 atoms, 112 k-points, 896-point k-mesh for the density of states): 20 s on 16 vCPUs (AMD EPYC).", "Together these used 25 vCPU-minutes."]}}